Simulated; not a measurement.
{"series": "A free film of rock salt (Fm-3m) AlN with (100) faces, 8 layers of cations thick, in a 2×2 cell, at its crystal's own lattice, with n × (H2O taken up) on each face of the cell", "what_changes": "the number n", "about": "These values are gathered from the members' own records, and the series may have further members that aren't given here. A pair of members is compared in the methods that have both. The methods disagree on it if two put it in opposite orders, each by more than any stated margin, and it's otherwise too close to tell if one is within that margin. Signs are counted likewise. A percentage is null where the mean size is within the margin. Agreement between methods doesn't show that they're right.", "quantities": [{"quantity": "the mean surface energy of its two faces, against free H2O at 0 K, in J/m²", "methods_and_checks": ["Single points, in VASP unless another code is named, on r²SCAN+rVV10 structures that the learned potential PET-MAD searched, at 0 K with static nuclei. One-shot HSE06 is HSE06's energy and levels on r²SCAN+rVV10's orbitals, without self-consistency. r²SCAN+rVV10's adsorption energies of water, with no vibrations, against 10 heats measured on oxides' powders: 39% off on average (our mark is 25%), and 10 are too large in size; the changes between them are 59% off (mark 50%), and 26 of 33 go the right way. This missed our marks. r²SCAN+rVV10's adsorption energies of water and ammonia, with no vibrations, against 6 from thermal desorption off single faces of TiO2 and MgO: 24% off on average (our mark is 25%), and 5 are too large in size; the changes between them are 40% off (mark 50%), and 6 of 6 go the right way. This met our marks. r²SCAN+rVV10's surface energies with water, against 7 measured on powders: 62% off on average (our mark is 25%), and 0 are too large in size; the changes between them are 92% off (mark 50%), and 13 of 17 go the right way. This missed our marks. A search with twice the effort, from another seed, found a lower form, by over 0.02 J/m², in 3 of 34 films with an ending or moved ions that keep their phase. The largest gain was 0.09 J/m², or 8% of their mean surface energy. The records give the forms so found, but a film with no such start may have missed as much."], "members": [{"member": "n = 2", "note": "A film that we count as having left this phase is 0.12 J/m² lower in r²SCAN+rVV10. Any faces with which it leaves its phase are passed over, so its faces needn't be those that it has at other thicknesses.", "r²SCAN+rVV10": -0.547, "r²SCAN": -0.732, "PBEsol": -0.41, "LDA": -0.615, "one-shot HSE06": -0.528}, {"member": "n = 3", "note": "A film that we count as having left this phase is 0.40 J/m² lower in r²SCAN+rVV10. Any faces with which it leaves its phase are passed over, so its faces needn't be those that it has at other thicknesses.", "r²SCAN+rVV10": -1.19, "r²SCAN": -1.265, "PBEsol": -1.1, "LDA": -1.465, "one-shot HSE06": -0.961}], "agreement": {"margin": 0.02, "all methods": {"on_each_member's_sign": {"agree": 2, "disagree": 0}, "on_each_pair's_order": {"agree": 1, "disagree": 0}}, "r²SCAN against r²SCAN+rVV10": {"on_each_member's_sign": {"agree": 2, "disagree": 0}, "on_each_pair's_order": {"agree": 1, "disagree": 0}, "mean_difference": -0.13, "mean_absolute_difference_as_percent_of_the_mean_size": 15.0, "mean_absolute_difference_in_changes_between_members_as_percent_of_their_mean_size": 17.1}, "PBEsol against r²SCAN+rVV10": {"on_each_member's_sign": {"agree": 2, "disagree": 0}, "on_each_pair's_order": {"agree": 1, "disagree": 0}, "mean_difference": 0.113, "mean_absolute_difference_as_percent_of_the_mean_size": 13.1, "mean_absolute_difference_in_changes_between_members_as_percent_of_their_mean_size": 7.3}, "LDA against r²SCAN+rVV10": {"on_each_member's_sign": {"agree": 2, "disagree": 0}, "on_each_pair's_order": {"agree": 1, "disagree": 0}, "mean_difference": -0.172, "mean_absolute_difference_as_percent_of_the_mean_size": 19.7, "mean_absolute_difference_in_changes_between_members_as_percent_of_their_mean_size": 32.2}, "one-shot HSE06 against r²SCAN+rVV10": {"on_each_member's_sign": {"agree": 2, "disagree": 0}, "on_each_pair's_order": {"agree": 1, "disagree": 0}, "mean_difference": 0.124, "mean_absolute_difference_as_percent_of_the_mean_size": 14.3, "mean_absolute_difference_in_changes_between_members_as_percent_of_their_mean_size": 32.7}}}, {"quantity": "the film's energy over the compound's usual crystal, against free H2O at 0 K, in meV per cation", "methods_and_checks": ["Single points, in VASP unless another code is named, on r²SCAN+rVV10 structures that the learned potential PET-MAD searched, at 0 K with static nuclei. One-shot HSE06 is HSE06's energy and levels on r²SCAN+rVV10's orbitals, without self-consistency. r²SCAN+rVV10's adsorption energies of water, with no vibrations, against 10 heats measured on oxides' powders: 39% off on average (our mark is 25%), and 10 are too large in size; the changes between them are 59% off (mark 50%), and 26 of 33 go the right way. This missed our marks. r²SCAN+rVV10's adsorption energies of water and ammonia, with no vibrations, against 6 from thermal desorption off single faces of TiO2 and MgO: 24% off on average (our mark is 25%), and 5 are too large in size; the changes between them are 40% off (mark 50%), and 6 of 6 go the right way. This met our marks. r²SCAN+rVV10's surface energies with water, against 7 measured on powders: 62% off on average (our mark is 25%), and 0 are too large in size; the changes between them are 92% off (mark 50%), and 13 of 17 go the right way. This missed our marks. A search with twice the effort, from another seed, found a lower form, by over 0.02 J/m², in 3 of 34 films with an ending or moved ions that keep their phase. The largest gain was 0.09 J/m², or 8% of their mean surface energy. The records give the forms so found, but a film with no such start may have missed as much."], "members": [{"member": "n = 2", "note": "A film that we count as having left this phase is 0.12 J/m² lower in r²SCAN+rVV10. Any faces with which it leaves its phase are passed over, so its faces needn't be those that it has at other thicknesses.", "r²SCAN+rVV10": 219.8, "r²SCAN": 238.3, "PBEsol": 155.3, "LDA": 110.1, "one-shot HSE06": 247.5}, {"member": "n = 3", "note": "A film that we count as having left this phase is 0.40 J/m² lower in r²SCAN+rVV10. Any faces with which it leaves its phase are passed over, so its faces needn't be those that it has at other thicknesses.", "r²SCAN+rVV10": 138.3, "r²SCAN": 170.8, "PBEsol": 67.8, "LDA": 2.4, "one-shot HSE06": 192.6}], "agreement": {"margin": 3.0, "all methods": {"on_each_member's_sign": {"agree": 1, "disagree": 0, "too_close_to_tell": 1}, "on_each_pair's_order": {"agree": 1, "disagree": 0}}, "r²SCAN against r²SCAN+rVV10": {"on_each_member's_sign": {"agree": 2, "disagree": 0}, "on_each_pair's_order": {"agree": 1, "disagree": 0}, "mean_difference": 25.5, "mean_absolute_difference_as_percent_of_the_mean_size": 14.2, "mean_absolute_difference_in_changes_between_members_as_percent_of_their_mean_size": 17.2}, "PBEsol against r²SCAN+rVV10": {"on_each_member's_sign": {"agree": 2, "disagree": 0}, "on_each_pair's_order": {"agree": 1, "disagree": 0}, "mean_difference": -67.5, "mean_absolute_difference_as_percent_of_the_mean_size": 37.7, "mean_absolute_difference_in_changes_between_members_as_percent_of_their_mean_size": 7.4}, "LDA against r²SCAN+rVV10": {"on_each_member's_sign": {"agree": 1, "disagree": 0, "too_close_to_tell": 1}, "on_each_pair's_order": {"agree": 1, "disagree": 0}, "mean_difference": -123.0, "mean_absolute_difference_as_percent_of_the_mean_size": 68.6, "mean_absolute_difference_in_changes_between_members_as_percent_of_their_mean_size": 32.1}, "one-shot HSE06 against r²SCAN+rVV10": {"on_each_member's_sign": {"agree": 2, "disagree": 0}, "on_each_pair's_order": {"agree": 1, "disagree": 0}, "mean_difference": 41.0, "mean_absolute_difference_as_percent_of_the_mean_size": 22.9, "mean_absolute_difference_in_changes_between_members_as_percent_of_their_mean_size": 32.6}}}, {"quantity": "the film's gap, in eV", "methods_and_checks": ["Single points, in VASP unless another code is named, on r²SCAN+rVV10 structures that the learned potential PET-MAD searched, at 0 K with static nuclei. One-shot HSE06 is HSE06's energy and levels on r²SCAN+rVV10's orbitals, without self-consistency. The crystals' ionisation energies in HSE06, one-shot or self-consistent, against 9 from photoemission on oxides and GaN: 7% off on average (our mark is 10%), and 3 are too large in size; the changes between them are 71% off (mark 50%), and 24 of 27 go the right way. This missed our marks. A search with twice the effort, from another seed, found a lower form, by over 0.02 J/m², in 3 of 34 films with an ending or moved ions that keep their phase. The largest gain was 0.09 J/m², or 8% of their mean surface energy. The records give the forms so found, but a film with no such start may have missed as much. With hydrogen on the faces, the levels depend on which of several nearly tied arrangements is lowest. In 33 of our first 94 watered films with several forms, those within 0.1 eV of each other differed by over 0.5 eV in the vacuum's step, and by up to 1.9 eV, or 30% of an ionisation energy. One-shot gaps are wider than self-consistent ones by 10% in TiO2, 32% in CeO2, and within 5% of them in our other compounds that had both."], "members": [{"member": "n = 2", "note": "A film that we count as having left this phase is 0.12 J/m² lower in r²SCAN+rVV10. Any faces with which it leaves its phase are passed over, so its faces needn't be those that it has at other thicknesses.", "r²SCAN+rVV10": 0.77, "one-shot HSE06": 1.31}, {"member": "n = 3", "note": "A film that we count as having left this phase is 0.40 J/m² lower in r²SCAN+rVV10. Any faces with which it leaves its phase are passed over, so its faces needn't be those that it has at other thicknesses.", "r²SCAN+rVV10": 3.61, "one-shot HSE06": 4.39}], "agreement": {"margin": 0.05, "one-shot HSE06 against r²SCAN+rVV10": {"on_each_member's_sign": {"agree": 2, "disagree": 0}, "on_each_pair's_order": {"agree": 1, "disagree": 0}, "mean_difference": 0.66, "mean_absolute_difference_as_percent_of_the_mean_size": 30.1, "mean_absolute_difference_in_changes_between_members_as_percent_of_their_mean_size": 8.5}}}, {"quantity": "the crystal's ionisation energy through the film's faces, as their mean, in eV", "methods_and_checks": ["Single points, in VASP unless another code is named, on r²SCAN+rVV10 structures that the learned potential PET-MAD searched, at 0 K with static nuclei. One-shot HSE06 is HSE06's energy and levels on r²SCAN+rVV10's orbitals, without self-consistency. The crystals' ionisation energies in HSE06, one-shot or self-consistent, against 9 from photoemission on oxides and GaN: 7% off on average (our mark is 10%), and 3 are too large in size; the changes between them are 71% off (mark 50%), and 24 of 27 go the right way. This missed our marks. A search with twice the effort, from another seed, found a lower form, by over 0.02 J/m², in 3 of 34 films with an ending or moved ions that keep their phase. The largest gain was 0.09 J/m², or 8% of their mean surface energy. The records give the forms so found, but a film with no such start may have missed as much. With hydrogen on the faces, the levels depend on which of several nearly tied arrangements is lowest. In 33 of our first 94 watered films with several forms, those within 0.1 eV of each other differed by over 0.5 eV in the vacuum's step, and by up to 1.9 eV, or 30% of an ionisation energy. One-shot gaps are wider than self-consistent ones by 10% in TiO2, 32% in CeO2, and within 5% of them in our other compounds that had both."], "members": [{"member": "n = 2", "note": "A film that we count as having left this phase is 0.12 J/m² lower in r²SCAN+rVV10. Any faces with which it leaves its phase are passed over, so its faces needn't be those that it has at other thicknesses.", "r²SCAN+rVV10": 1.31, "one-shot HSE06": 1.87}, {"member": "n = 3", "note": "A film that we count as having left this phase is 0.40 J/m² lower in r²SCAN+rVV10. Any faces with which it leaves its phase are passed over, so its faces needn't be those that it has at other thicknesses.", "r²SCAN+rVV10": 5.11, "one-shot HSE06": 5.66}], "agreement": {"margin": 0.05, "one-shot HSE06 against r²SCAN+rVV10": {"on_each_member's_sign": {"agree": 2, "disagree": 0}, "on_each_pair's_order": {"agree": 1, "disagree": 0}, "mean_difference": 0.555, "mean_absolute_difference_as_percent_of_the_mean_size": 17.3, "mean_absolute_difference_in_changes_between_members_as_percent_of_their_mean_size": 0.3}}}, {"quantity": "the energy of the change from the bare film, against free H2O at 0 K, in eV for each (H2O taken up)", "methods_and_checks": ["Single points, in VASP unless another code is named, on r²SCAN+rVV10 structures that the learned potential PET-MAD searched, at 0 K with static nuclei. One-shot HSE06 is HSE06's energy and levels on r²SCAN+rVV10's orbitals, without self-consistency. r²SCAN+rVV10's adsorption energies of water, with no vibrations, against 10 heats measured on oxides' powders: 39% off on average (our mark is 25%), and 10 are too large in size; the changes between them are 59% off (mark 50%), and 26 of 33 go the right way. This missed our marks. r²SCAN+rVV10's adsorption energies of water and ammonia, with no vibrations, against 6 from thermal desorption off single faces of TiO2 and MgO: 24% off on average (our mark is 25%), and 5 are too large in size; the changes between them are 40% off (mark 50%), and 6 of 6 go the right way. This met our marks. r²SCAN+rVV10's surface energies with water, against 7 measured on powders: 62% off on average (our mark is 25%), and 0 are too large in size; the changes between them are 92% off (mark 50%), and 13 of 17 go the right way. This missed our marks. A search with twice the effort, from another seed, found a lower form, by over 0.02 J/m², in 3 of 34 films with an ending or moved ions that keep their phase. The largest gain was 0.09 J/m², or 8% of their mean surface energy. The records give the forms so found, but a film with no such start may have missed as much."], "members": [{"member": "n = 2", "note": "A film that we count as having left this phase is 0.12 J/m² lower in r²SCAN+rVV10. Any faces with which it leaves its phase are passed over, so its faces needn't be those that it has at other thicknesses.", "r²SCAN+rVV10": -2.392, "r²SCAN": -2.303, "PBEsol": -1.948, "LDA": -2.355, "one-shot HSE06": -2.043}, {"member": "n = 3", "note": "A film that we count as having left this phase is 0.40 J/m² lower in r²SCAN+rVV10. Any faces with which it leaves its phase are passed over, so its faces needn't be those that it has at other thicknesses.", "r²SCAN+rVV10": -2.03, "r²SCAN": -1.895, "PBEsol": -1.765, "LDA": -2.144, "one-shot HSE06": -1.655}], "agreement": {"margin": 0.03, "all methods": {"on_each_member's_sign": {"agree": 2, "disagree": 0}, "on_each_pair's_order": {"agree": 1, "disagree": 0}}, "r²SCAN against r²SCAN+rVV10": {"on_each_member's_sign": {"agree": 2, "disagree": 0}, "on_each_pair's_order": {"agree": 1, "disagree": 0}, "mean_difference": 0.112, "mean_absolute_difference_as_percent_of_the_mean_size": 5.1, "mean_absolute_difference_in_changes_between_members_as_percent_of_their_mean_size": 12.7}, "PBEsol against r²SCAN+rVV10": {"on_each_member's_sign": {"agree": 2, "disagree": 0}, "on_each_pair's_order": {"agree": 1, "disagree": 0}, "mean_difference": 0.354, "mean_absolute_difference_as_percent_of_the_mean_size": 16.0, "mean_absolute_difference_in_changes_between_members_as_percent_of_their_mean_size": 49.4}, "LDA against r²SCAN+rVV10": {"on_each_member's_sign": {"agree": 2, "disagree": 0}, "on_each_pair's_order": {"agree": 1, "disagree": 0}, "mean_difference": -0.0385, "mean_absolute_difference_as_percent_of_the_mean_size": 3.4, "mean_absolute_difference_in_changes_between_members_as_percent_of_their_mean_size": 41.7}, "one-shot HSE06 against r²SCAN+rVV10": {"on_each_member's_sign": {"agree": 2, "disagree": 0}, "on_each_pair's_order": {"agree": 1, "disagree": 0}, "mean_difference": 0.362, "mean_absolute_difference_as_percent_of_the_mean_size": 16.4, "mean_absolute_difference_in_changes_between_members_as_percent_of_their_mean_size": 7.2}}}, {"quantity": "the mean surface stress, in N/m", "methods_and_checks": ["Single points, in VASP unless another code is named, on r²SCAN+rVV10 structures that the learned potential PET-MAD searched, at 0 K with static nuclei. One-shot HSE06 is HSE06's energy and levels on r²SCAN+rVV10's orbitals, without self-consistency. It hasn't been checked against measurements. A search with twice the effort, from another seed, found a lower form, by over 0.02 J/m², in 3 of 34 films with an ending or moved ions that keep their phase. The largest gain was 0.09 J/m², or 8% of their mean surface energy. The records give the forms so found, but a film with no such start may have missed as much."], "members": [{"member": "n = 2", "note": "A film that we count as having left this phase is 0.12 J/m² lower in r²SCAN+rVV10. Any faces with which it leaves its phase are passed over, so its faces needn't be those that it has at other thicknesses.", "r²SCAN+rVV10": -1.57}, {"member": "n = 3", "note": "A film that we count as having left this phase is 0.40 J/m² lower in r²SCAN+rVV10. Any faces with which it leaves its phase are passed over, so its faces needn't be those that it has at other thicknesses.", "r²SCAN+rVV10": 2.84}]}]}